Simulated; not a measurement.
{"molecule": "HfCl3(NEt2)", "what": "How trichloro(diethylamido)hafnium ionises, takes up an electron and breaks into ions, in the gas", "formula": "C4H10Cl3HfN", "ligands": {"NEt2": "diethylamido"}, "about": "Each species is calculated as one molecule in vacuum, in its lowest form found. Molecules are chosen to fill series, and some have never been made.", "series": ["The ions of MCl3(NEt2), in the gas", "The ions of HfCl3X, in the gas", "The ions of HfClₙ(NEt2), in the gas", "The ions of HfCl₄₋ₙ(NEt2)ₙ, in the gas", "Ions by the loss of Cl from MCl3(NEt2), in the gas", "Ions by the loss of Cl from HfCl3X, in the gas", "Ions by the loss of NEt2 from MCl3(NEt2), in the gas", "Ions by the loss of X from HfCl3X, in the gas", "Ions by the loss of NEt2 from HfClₙ(NEt2), in the gas"], "method": {"program": "PySCF 2.15.1, with density fitting. Our own code converges most of its orbitals, by direct minimisation, moves the atoms, and does some of its sums in a faster order.", "structures": "Relaxed in ωB97X-D3(BJ) and def2-TZVP (def2-SVP on C and H past 12 atoms), with core potentials beyond Kr, and with diffuse s and p functions for an anion. Differences of its forces gave the harmonic vibrations. Hirshfeld's charges and spins rest on spherical, spin-restricted Hartree–Fock atoms in their ground configurations, with fractional fillings.", "search": "A neutral's shapes, conformers and spins were searched with the learned potential OrbMol-v2, and then with DFT. Each ion was relaxed in its likely spins, first in def2-SVP, from the neutral's structure, from forms that the potential proposed and, with up to 8 atoms, from stretched and bent ones. It's the lowest form that any start reached, even if its bonds changed. Other isomers weren't searched for, and may lie lower.", "energies": "Differences of single points on those structures, with all electrons and scalar relativity (X2C), in x2c-TZVPPall with diffuse s, p and d functions (on H, x2c-TZVPall with a diffuse s). Each electronic state is the lowest found in ωB97X-D3(BJ), and the other methods start from it. Open shells are unrestricted, and so is a singlet where that was found to lower it. The main method is ωB97M-V, whose VV10 term is added after convergence, and B2GP-PLYP is a double hybrid. Each species has the spin that is lowest in ωB97M-V, unless all three other functionals put another lower. PBE0, and r²SCAN more so, tend to spread a hole or an extra electron too widely, which makes such ions too stable. An anion counts only if it holds its electron, in ωB97M-V and at its own structure, since the energy of one that doesn't depends on the basis.", "shared_terms": "Every method's value includes the same spin–orbit shift, from two-component X2C with Boettger's screening, in a split-valence basis, with 30% exact and 70% non-collinear Slater exchange, whose spin part is scaled where a transition metal's spin would otherwise change. In tests that scaling itself lowered a state by up to 0.14 eV (2% of an ionisation energy), and which states had it isn't recorded. The shift can also miss much of a degenerate level's lowering, which matters most in small radicals of heavy metals. Adiabatic values and thresholds are for 0 K, with the same unscaled zero-point energies. Vertical ones have none. An affinity is positive where the anion lies below the neutral.", "neutrals_whose_search_was_refined_in_PBE0-D3(BJ)_in_dft": ["HfCl3(NEt2)", "HfCl2(NEt2)", "HfCl3", "NEt2"]}, "checks_against_measurements": ["On 24 measured vertical ionisation energies of transition metals' compounds (d⁰ and d¹⁰ halides and oxides, metallocenes and two carbonyls), ωB97M-V is off by a mean of 0.22 eV (2.3%), which passes the limit of 5% that was set beforehand, as do its trends. It had no case like this one, so this counts as unchecked.", "On 23 measured adiabatic ionisation energies of transition metals' compounds (small oxides, carbonyls, Cp compounds and three monofluorides), ωB97M-V is off by a mean of 0.22 eV (2.9%), which passes the limit of 5% that was set beforehand, as do its trends. It had no case like this one, so this counts as unchecked.", "On 36 measured adiabatic electron affinities of transition metals' compounds (mostly oxides and carbonyls, with only two halides), ωB97M-V is off by a mean of 0.20 eV (9.8%), which passes the limit of 12% that was set beforehand, as do its trends. It had no case like this one, so this counts as unchecked.", "On 14 measured vertical detachment energies (two thirds of them of metal halides' closed-shell anions), ωB97M-V is off by a mean of 0.13 eV (2.7%), but that is too few to judge. It gave no value for 1 more. Its mean signed error is -2.0%, and its largest is 0.22 eV. Its differences between related molecules are 17% off, and 5 of the 5 that are clearly not zero have the right sign. The other methods' mean errors are PBE0-D3(BJ) 11.1% on 14, r²SCAN-D4 15.0% on 14, B2GP-PLYP-D3(BJ) 5.4% on 14, CCSD(T) 1.2% on 14.", "On 16 measured thresholds of dissociative ionisation (of halomethanes, three hydrides and three carbonyls), ωB97M-V is off by a mean of 0.25 eV (2.1%), which passes the limit of 3% that was set beforehand, as do its trends. It had no case like this one, so this counts as unchecked.", "Vertical affinities and the other thresholds have no check of their own."], "check_of_the_search": "120 of these molecules, of up to 25 atoms, were drawn at random and calculated again from other starts, with twice the search. Of 63 main-group ones, 59 kept their ionisation energies and adiabatic affinity within 0.05 eV (about 0.5% of an ionisation energy), and in 1 a value changed by over 0.2 eV or only one search found the ion. Of 57 with a transition metal, 54 kept their ionisation energies and adiabatic affinity within 0.05 eV (about 0.5% of an ionisation energy), and in none a value changed by over 0.2 eV or only one search found the ion.", "check_in_a_second_code": "Psi4 1.11 repeated ωB97M-V's single points for 56 small molecules drawn at random, from its own first guess and with no search for the electronic state. Of 99 adiabatic ionisation energies and affinities, 88 agree within 0.02 eV (about 0.2% of an ionisation energy, or 1% of an affinity), and 9 differ by over 0.1 eV. In 8 of those Psi4's total energies are the higher, as they would be if it stopped in a higher state. The median difference is 0.3 meV. ", "ionisation": {"vertical_ionisation_energy": {"eV": {"ωB97M-V": 8.96, "PBE0-D3(BJ)": 8.77, "r²SCAN-D4": 8.64, "B2GP-PLYP-D3(BJ)": 8.99}, "agreement": "They agree on its sign, and span 0.35 eV (4% of ωB97M-V's).", "of_which_eV": {"spin–orbit": 0.0}}, "adiabatic_ionisation_energy": {"eV": {"ωB97M-V": 8.32, "PBE0-D3(BJ)": 8.19, "r²SCAN-D4": 8.12, "B2GP-PLYP-D3(BJ)": 8.37}, "agreement": "They agree on its sign, and span 0.25 eV (3% of ωB97M-V's).", "of_which_eV": {"zero-point": -0.03, "spin–orbit": 0.01}}, "the_ion's_relaxation_from_the_neutral's_structure_in_ωB97M-V_eV": -0.61, "the_orbital_that_is_emptied_in_ωB97M-V": {"percent_on": {"N 2p": 63, "C 2p": 10, "H 1s": 9, "Hf 5d": 9, "Cl 3p": 6}, "rms_radius_Å": 1.7, "without_that_electron_it_is_a": "doublet"}}, "attachment": {"adiabatic_electron_affinity": {"eV": {"ωB97M-V": 0.64, "PBE0-D3(BJ)": 0.62, "r²SCAN-D4": 0.64, "B2GP-PLYP-D3(BJ)": 0.52}, "agreement": "They agree on its sign, and span 0.12 eV (19% of ωB97M-V's).", "of_which_eV": {"zero-point": 0.06, "spin–orbit": -0.01}}, "anion's_vertical_detachment_energy": {"eV": {"ωB97M-V": 1.59, "PBE0-D3(BJ)": 1.58, "r²SCAN-D4": 1.61, "B2GP-PLYP-D3(BJ)": 1.47}, "agreement": "They agree on its sign, and span 0.14 eV (9% of ωB97M-V's).", "of_which_eV": {"spin–orbit": 0.01}}, "the_extra_electron's_orbital_in_the_relaxed_anion_in_ωB97M-V": {"percent_on": {"Hf 5d": 64, "Hf 6s": 18, "Cl 3p": 8, "beyond the free atoms' filled and partly filled shells": 8}, "rms_radius_Å": 1.8, "without_that_electron_it_is_a": "singlet"}, "notes": ["At the neutral's structure, HfCl3(NEt2)⁻ isn't bound in these calculations, so no vertical affinity is given.", "With its dipole of 3.7 D in ωB97M-V, the neutral may hold an electron very weakly at its own structure, farther out than these bases reach."]}, "breaking": {"a_threshold_is": "The least energy that an electron has to bring, for two parts at rest in their lowest forms. An ion can appear later than that, since no barrier or rate of breaking is calculated, and attachment happens only at the molecule's resonances, which aren't calculated either. A negative threshold means that the step gives out energy. To break a bond into neutrals or an ion pair, an electron usually has to excite the molecule first, which can take several eV more than the energy given. Only the breaks that are listed were calculated, and another, such as one within a ligand or the loss of H2 or HX, may need less.", "breaks": [{"parts": [{"species": "HfCl2(NEt2)", "name": "dichloro(diethylamido)hafnium", "spins": {"HfCl2(NEt2)": "doublet", "HfCl2(NEt2)⁺": "singlet", "HfCl2(NEt2)⁻": "singlet"}, "in_ωB97M-V_eV": {"adiabatic ionisation energy, to HfCl2(NEt2)⁺ (rearranged)": 6.29, "adiabatic electron affinity": 0.84}, "notes": ["HfCl2(NEt2)⁺ has 1 new Hf–C contact at a bonding distance (2.44 Å) and 1 new Hf–H contact at a bonding distance (2.36 Å).", "In the search's def2-SVP, the lowest form with the neutral's bonds is a singlet 0.4 eV higher, which may not be a minimum."]}, {"species": "Cl", "name": "chlorine atom", "spins": {"Cl": "doublet", "Cl⁺": "triplet", "Cl⁻": "singlet"}, "in_ωB97M-V_eV": {"adiabatic ionisation energy": 12.99, "adiabatic electron affinity": 3.59}}], "thresholds": [{"bond dissociation energy at 0 K": "HfCl3(NEt2) → HfCl2(NEt2) + Cl", "eV": {"ωB97M-V": 5.35, "PBE0-D3(BJ)": 5.27, "r²SCAN-D4": 5.32, "B2GP-PLYP-D3(BJ)": 5.38}, "agreement": "They agree on its sign, and span 0.11 eV (2% of ωB97M-V's).", "of_which_eV": {"zero-point": -0.05, "spin–orbit": -0.02}}, {"dissociative ionisation": "e⁻ + HfCl3(NEt2) → HfCl2(NEt2)⁺ (rearranged) + Cl + 2 e⁻", "eV": {"ωB97M-V": 11.64, "PBE0-D3(BJ)": 11.55, "r²SCAN-D4": 11.63, "B2GP-PLYP-D3(BJ)": 11.63}, "agreement": "They agree on its sign, and span 0.09 eV (1% of ωB97M-V's).", "of_which_eV": {"zero-point": -0.04, "spin–orbit": -0.07}, "dissociation_energy_of_HfCl3(NEt2)⁺_into_these_in_ωB97M-V_eV": 3.32}, {"dissociative ionisation": "e⁻ + HfCl3(NEt2) → HfCl2(NEt2) + Cl⁺ + 2 e⁻", "eV": {"ωB97M-V": 18.33, "PBE0-D3(BJ)": 18.24, "r²SCAN-D4": 18.35, "B2GP-PLYP-D3(BJ)": 18.26}, "agreement": "They agree on its sign, and span 0.11 eV (1% of ωB97M-V's).", "of_which_eV": {"zero-point": -0.05, "spin–orbit": 0.0}, "dissociation_energy_of_HfCl3(NEt2)⁺_into_these_in_ωB97M-V_eV": 10.01}, {"dissociative attachment": "e⁻ + HfCl3(NEt2) → HfCl2(NEt2)⁻ + Cl", "eV": {"ωB97M-V": 4.51, "PBE0-D3(BJ)": 4.57, "r²SCAN-D4": 4.7, "B2GP-PLYP-D3(BJ)": 4.54}, "agreement": "They agree on its sign, and span 0.19 eV (4% of ωB97M-V's).", "of_which_eV": {"zero-point": -0.09, "spin–orbit": -0.02}, "dissociation_energy_of_HfCl3(NEt2)⁻_into_these_in_ωB97M-V_eV": 5.15}, {"dissociative attachment": "e⁻ + HfCl3(NEt2) → HfCl2(NEt2) + Cl⁻", "eV": {"ωB97M-V": 1.76, "PBE0-D3(BJ)": 1.75, "r²SCAN-D4": 1.75, "B2GP-PLYP-D3(BJ)": 1.87}, "agreement": "They agree on its sign, and span 0.12 eV (7% of ωB97M-V's).", "of_which_eV": {"zero-point": -0.05, "spin–orbit": 0.02}, "dissociation_energy_of_HfCl3(NEt2)⁻_into_these_in_ωB97M-V_eV": 2.4}, {"ion pair": "e⁻ + HfCl3(NEt2) → HfCl2(NEt2)⁺ (rearranged) + Cl⁻ + e⁻", "eV": {"ωB97M-V": 8.06, "PBE0-D3(BJ)": 8.03, "r²SCAN-D4": 8.06, "B2GP-PLYP-D3(BJ)": 8.12}, "agreement": "They agree on its sign, and span 0.09 eV (1% of ωB97M-V's).", "of_which_eV": {"zero-point": -0.04, "spin–orbit": -0.03}}]}, {"parts": [{"species": "HfCl3", "name": "hafnium trichloride", "spins": {"HfCl3": "doublet", "HfCl3⁺": "singlet", "HfCl3⁻": "singlet"}, "in_ωB97M-V_eV": {"adiabatic ionisation energy": 7.78, "adiabatic electron affinity": 1.34}}, {"species": "NEt2", "name": "diethylaminyl radical", "spins": {"NEt2": "doublet", "NEt2⁺": "singlet", "NEt2⁻": "singlet"}, "in_ωB97M-V_eV": {"adiabatic ionisation energy, to NEt2⁺ (rearranged)": 5.09, "adiabatic electron affinity": 0.66}, "notes": ["NEt2⁺ has 1 stretched or broken C–H bond (1.97 Å) and 1 new N–H contact at a bonding distance (1.02 Å).", "In the search's def2-SVP, the lowest form with the neutral's bonds is a triplet 3.6 eV higher, which may not be a minimum."]}], "thresholds": [{"bond dissociation energy at 0 K": "HfCl3(NEt2) → HfCl3 + NEt2", "eV": {"ωB97M-V": 4.22, "PBE0-D3(BJ)": 4.11, "r²SCAN-D4": 4.02, "B2GP-PLYP-D3(BJ)": 4.37}, "agreement": "They agree on its sign, and span 0.35 eV (8% of ωB97M-V's).", "of_which_eV": {"zero-point": -0.13, "spin–orbit": 0.05}}, {"dissociative ionisation": "e⁻ + HfCl3(NEt2) → HfCl3⁺ + NEt2 + 2 e⁻", "eV": {"ωB97M-V": 12.0, "PBE0-D3(BJ)": 11.86, "r²SCAN-D4": 11.8, "B2GP-PLYP-D3(BJ)": 12.13}, "agreement": "They agree on its sign, and span 0.33 eV (3% of ωB97M-V's).", "of_which_eV": {"zero-point": -0.12, "spin–orbit": 0.04}, "dissociation_energy_of_HfCl3(NEt2)⁺_into_these_in_ωB97M-V_eV": 3.68}, {"dissociative ionisation": "e⁻ + HfCl3(NEt2) → HfCl3 + NEt2⁺ (rearranged) + 2 e⁻", "eV": {"ωB97M-V": 9.32, "PBE0-D3(BJ)": 9.28, "r²SCAN-D4": 9.28, "B2GP-PLYP-D3(BJ)": 9.44}, "agreement": "They agree on its sign, and span 0.16 eV (2% of ωB97M-V's).", "of_which_eV": {"zero-point": -0.01, "spin–orbit": 0.05}, "dissociation_energy_of_HfCl3(NEt2)⁺_into_these_in_ωB97M-V_eV": 0.99}, {"dissociative attachment": "e⁻ + HfCl3(NEt2) → HfCl3⁻ + NEt2", "eV": {"ωB97M-V": 2.88, "PBE0-D3(BJ)": 2.91, "r²SCAN-D4": 2.92, "B2GP-PLYP-D3(BJ)": 3.04}, "agreement": "They agree on its sign, and span 0.16 eV (6% of ωB97M-V's).", "of_which_eV": {"zero-point": -0.15, "spin–orbit": 0.04}, "dissociation_energy_of_HfCl3(NEt2)⁻_into_these_in_ωB97M-V_eV": 3.52}, {"dissociative attachment": "e⁻ + HfCl3(NEt2) → HfCl3 + NEt2⁻", "eV": {"ωB97M-V": 3.56, "PBE0-D3(BJ)": 3.53, "r²SCAN-D4": 3.42, "B2GP-PLYP-D3(BJ)": 3.7}, "agreement": "They agree on its sign, and span 0.28 eV (8% of ωB97M-V's).", "of_which_eV": {"zero-point": -0.21, "spin–orbit": 0.05}, "dissociation_energy_of_HfCl3(NEt2)⁻_into_these_in_ωB97M-V_eV": 4.2}, {"ion pair": "e⁻ + HfCl3(NEt2) → HfCl3⁻ + NEt2⁺ (rearranged) + e⁻", "eV": {"ωB97M-V": 7.98, "PBE0-D3(BJ)": 8.08, "r²SCAN-D4": 8.18, "B2GP-PLYP-D3(BJ)": 8.11}, "agreement": "They agree on its sign, and span 0.20 eV (3% of ωB97M-V's).", "of_which_eV": {"zero-point": -0.02, "spin–orbit": 0.04}}]}], "notes": ["In ωB97M-V the lowest dissociative ionisation here is e⁻ + HfCl3(NEt2) → HfCl3 + NEt2⁺ (rearranged) + 2 e⁻, at 9.32 eV. It's the lowest in the other methods too.", "Of the thresholds given, the lowest whose ion keeps its own bonds is e⁻ + HfCl3(NEt2) → HfCl3⁺ + NEt2 + 2 e⁻, at 12.00 eV.", "In ωB97M-V the lowest dissociative attachment here is e⁻ + HfCl3(NEt2) → HfCl2(NEt2) + Cl⁻, at 1.76 eV. It's the lowest in the other methods too."]}, "structures": [{"species": "HfCl3(NEt2)", "spin": "singlet", "in_ωB97X-D3(BJ)": {"parts": [{"part": "Hf", "count": 1, "Hirshfeld_charge_e": 0.64}, {"part": "Cl", "count": 2, "distances_Å": {"Hf–Cl": 2.352}, "Hirshfeld_charge_e": -0.22}, {"part": "Cl", "count": 1, "distances_Å": {"Hf–Cl": 2.338}, "Hirshfeld_charge_e": -0.19}, {"part": "NEt2", "count": 1, "distances_Å": {"Hf–N": 1.971}, "Hirshfeld_charge_e": -0.02}], "angles_degrees": {"Cl–Hf–Cl": [111, 112], "Cl–Hf–N": [107, 108]}, "zero_point_energy_eV": 3.901, "atoms_Å": "Hf 0.000 0.000 0.000; Cl -1.993 0.049 -1.248; Cl 1.861 0.415 -1.380; Cl -0.093 1.471 1.815; C -0.848 -3.358 2.400; C 0.282 -2.379 2.092; N 0.208 -1.810 0.752; C 0.302 -2.728 -0.387; C 1.635 -3.461 -0.489; H -1.829 -2.883 2.245; H -0.797 -4.257 1.766; H -0.786 -3.691 3.448; H 1.260 -2.873 2.237; H 0.251 -1.541 2.805; H 0.157 -2.137 -1.320; H -0.545 -3.437 -0.383; H 1.786 -4.136 0.367; H 2.468 -2.741 -0.516; H 1.671 -4.070 -1.406"}}, {"species": "HfCl3(NEt2)⁺", "spin": "doublet", "⟨S²⟩_in_ωB97M-V": 0.75, "starts_relaxed": {"by the learned potential": 28, "by DFT": 3}, "in_ωB97X-D3(BJ)": {"parts": [{"part": "Hf", "count": 1, "Hirshfeld_charge_e": 0.74, "Hirshfeld_spin": 0.04}, {"part": "Cl", "count": 3, "distances_Å": {"Hf–Cl": 2.292}, "Hirshfeld_charge_e": -0.1, "Hirshfeld_spin": 0.01}, {"part": "NEt2", "count": 1, "distances_Å": {"Hf–N": 2.206}, "Hirshfeld_charge_e": 0.56, "Hirshfeld_spin": 0.94}], "angles_degrees": {"Cl–Hf–Cl": [111, 116], "Cl–Hf–N": [102, 108, 109]}, "zero_point_energy_eV": 3.866, "atoms_Å": "Hf 0.000 0.000 0.000; Cl 2.076 -0.968 -0.073; Cl 0.150 2.205 0.592; Cl -1.553 -1.083 1.293; C -0.598 -2.356 -2.162; C -1.149 -1.085 -2.786; N -0.801 0.110 -2.052; C -0.958 1.374 -2.747; C 0.419 1.841 -3.254; H -0.970 -3.233 -2.710; H -0.936 -2.484 -1.119; H 0.501 -2.384 -2.203; H -2.260 -1.099 -2.825; H -0.824 -0.956 -3.836; H -1.361 2.115 -2.037; H -1.663 1.253 -3.584; H 1.123 2.005 -2.423; H 0.290 2.798 -3.780; H 0.852 1.112 -3.954"}}, {"species": "HfCl3(NEt2)⁻", "spin": "doublet", "⟨S²⟩_in_ωB97M-V": 0.75, "starts_relaxed": {"by the learned potential": 28, "by DFT": 3}, "in_ωB97X-D3(BJ)": {"parts": [{"part": "Hf", "count": 1, "Hirshfeld_charge_e": 0.37, "Hirshfeld_spin": 0.79}, {"part": "Cl", "count": 1, "distances_Å": {"Hf–Cl": 2.437}, "Hirshfeld_charge_e": -0.35, "Hirshfeld_spin": 0.04}, {"part": "Cl", "count": 2, "distances_Å": {"Hf–Cl": 2.452}, "Hirshfeld_charge_e": -0.36, "Hirshfeld_spin": 0.04}, {"part": "NEt2", "count": 1, "distances_Å": {"Hf–N": 2.039}, "Hirshfeld_charge_e": -0.3, "Hirshfeld_spin": 0.1}], "angles_degrees": {"Cl–Hf–Cl": [97, 144], "Cl–Hf–N": [97, 98, 133]}, "zero_point_energy_eV": 3.842, "atoms_Å": "Hf 0.000 0.000 0.000; Cl -1.200 1.569 -1.428; Cl 2.245 0.904 -0.396; Cl -1.751 -0.290 1.698; C 0.536 -3.332 1.897; C 1.200 -2.268 1.019; N 0.497 -1.966 -0.211; C 0.505 -2.999 -1.210; C -0.109 -2.507 -2.516; H -0.498 -3.032 2.125; H 0.512 -4.308 1.386; H 1.084 -3.462 2.846; H 2.260 -2.535 0.818; H 1.266 -1.328 1.625; H -0.051 -3.900 -0.871; H 1.548 -3.340 -1.400; H 0.452 -1.644 -2.908; H -1.149 -2.180 -2.357; H -0.106 -3.304 -3.279"}}], "run_times": ["ωB97X-D3(BJ) relaxations of a neutral species, with its vibrations, and its single points in four functionals and with spin–orbit coupling, and its ions at that structure, its Hartree–Fock orbitals and its dipole in small fields, in PySCF (19 atoms): 1,226 s on 16 vCPUs (Intel Xeon).", "search over the ions' shapes, conformers and spins, with the learned potential OrbMol-v2, 4 runs (4 to 19 atoms): 16 to 216 s each on 4 vCPUs (AMD EPYC).", "ωB97X-D3(BJ) relaxations of a cation, with its vibrations, and its single points in four functionals and with spin–orbit coupling, in PySCF (19 atoms): 1,245 s on 16 vCPUs (Intel Xeon).", "ωB97X-D3(BJ) relaxations of an anion, with its vibrations, and its single points in four functionals and with spin–orbit coupling, in PySCF (19 atoms): 1,637 s on 16 vCPUs (AMD EPYC).", "ωB97X-D3(BJ) relaxations of a neutral species, with its vibrations, and its single points in four functionals and with spin–orbit coupling, and its ions at that structure, its Hartree–Fock orbitals and its dipole in small fields, in PySCF (18 atoms): 2,223 s on 8 vCPUs (AMD EPYC).", "ωB97X-D3(BJ) relaxations of a cation, with its vibrations, and its single points in four functionals and with spin–orbit coupling, in PySCF (18 atoms): 1,913 s on 8 vCPUs (AMD EPYC).", "ωB97X-D3(BJ) relaxations of an anion, with its vibrations, and its single points in four functionals and with spin–orbit coupling, in PySCF (18 atoms): 2,234 s on 8 vCPUs (AMD EPYC).", "ωB97X-D3(BJ) relaxations of a neutral species, with its vibrations, and its single points in four functionals and with spin–orbit coupling, and its ions at that structure, its Hartree–Fock orbitals and its dipole in small fields, in PySCF, 3 runs (1 to 15 atoms): 20 to 705 s each on 4 vCPUs (AMD EPYC).", "ωB97X-D3(BJ) relaxations of a cation, with its vibrations, and its single points in four functionals and with spin–orbit coupling, in PySCF, 3 runs (1 to 15 atoms): 14 to 374 s each on 4 vCPUs (AMD EPYC).", "ωB97X-D3(BJ) relaxations of an anion, with its vibrations, and its single points in four functionals and with spin–orbit coupling, in PySCF, 3 runs (1 to 15 atoms): 13 to 726 s each on 4 vCPUs (AMD EPYC)."]}